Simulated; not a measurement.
{"formula": "IrF4", "space_group": "P2_1/c", "property": "magnetic ground state among collinear orders", "method": {"name": "r²SCAN+rVV10", "program": "The DFT code, and the DFT code for spin–orbit coupling, in r²SCAN's locally collinear form", "known_error": "On insulators without a U in our tests, it told rightly whether a magnet has a net moment or is an antiferromagnet in 124 of 135, missed measured ordered moments by 0.4 μB on average, and gave an order to 9 of 22 that really have none. Its competing phases and elements may have used any of our builds. Put on one zero, their energies agreed within 0.13 meV per atom in nine of ten, but about one magnetic run in fifty ended in another state."}, "notes": ["The moments are spins alone, and a site's is that within a sphere whose radius is about 0.4 of its atom's shortest bond. That holds only a third to three quarters of a 4d or 5d ion's spin.", "A label such as F2 counts that element's sites, in the structure's order.", "The values with spin–orbit coupling rest on a further run, with no atom moved and the spins started along c. All the others leave it out.", "Without a U, the gap in r²SCAN+rVV10 of a compound with moments on an open d shell can be several times too narrow.", "The magnetic orders were compared without spin–orbit coupling, which is strong on Ir, and can change which is lowest."], "caution": "Some of these results are doubtful; see the notes after them.", "values": {"magnetic_order": "antiferromagnetic", "kind_of_order_is_decided_in_this_method": true, "net_moment_μB_per_formula_unit": 0.0, "site_moments_μB": {"Ir": [0.44, -0.44], "F2": [0.13, -0.13]}, "with_spin_orbit": {"sizes_of_spin_moments_μB": {"Ir": 0.27}}, "without_it_on_the_same_k_points": {"sizes_of_spin_moments_μB": {"Ir": 0.44}}, "list_of_orders": [{"order": "the ground state's order (spins opposed in none of the Ir–Ir pairs at 3.61 Å, none at 4.88 Å and all at 5.22 Å)", "energy_meV_per_magnetic_atom": -1.3}, {"order": "parallel spins", "energy_meV_per_magnetic_atom": 0}, {"order": "spins opposed in half of the Ir–Ir pairs at 3.61 Å, all at 4.88 Å and half at 5.22 Å", "energy_meV_per_magnetic_atom": 1.7}, {"order": "spins opposed in half of the Ir–Ir pairs at 3.61 Å, none at 4.88 Å and half at 5.22 Å", "energy_meV_per_magnetic_atom": 1.8}, {"order": "spins opposed in all of the Ir–Ir pairs at 3.61 Å, none at 4.88 Å and none at 5.22 Å", "energy_meV_per_magnetic_atom": 4.9}]}, "structure": {"cell": {"a": 5.265, "b": 4.879, "c": 5.326, "beta": 118.68}, "sites": [["Ir", "2a", 0, 0, 0], ["F", "4e", 0.1338, 0.1695, 0.3856], ["F", "4e", 0.3559, 0.6712, 0.5975]], "relaxed_in": "r²SCAN+rVV10", "starting_structure": "a calculated one from the Open Quantum Materials Database"}, "ground_state": {"method": "r²SCAN+rVV10", "program": "The DFT code, and the DFT code for spin–orbit coupling, in r²SCAN's locally collinear form", "energy_above_hull_meV_per_atom": 32}, "notes_on_the_results": {"notes": ["By their coarse meshes of k-points, the list's energies can be several meV off.", "Another structure of this formula, one from the Materials Project in space group Fdd2, lies 32 meV per atom below the crystal.", "Spins are parallel out to 4.88 Å, and opposed in all of the Ir–Ir pairs at 5.23 Å and in all at 5.26 Å. The spins form alternating (100) layers, 4.6 Å apart.", "This is the lowest state found from 12 collinear starts. The list's distances and energies, per Ir, are from rougher runs with fewer k-points, on the structure relaxed from parallel spins. With the two compared states relaxed and with the full k-points, this state lies 1.3 meV per Ir below parallel spins. The list leaves out further states, from +3.3 up.", "The two runs' gaps are 0.64 eV with the coupling and 0.54 eV without it, and the gap that is given adds that change to the ground state's own. The spins' common axis was held where it started, and another may be lower in energy.", "With spin–orbit coupling, Ir's spin density can point many ways within each atom, and r²SCAN has no unique form for that. The run with it takes the locally collinear form, which follows the spin's direction at each point. The gap and Ir's spin can depend strongly on that choice, and on the code. The projected form, which is the DFT code's default and takes only the spin along one axis, tends to give narrower gaps, and the multicollinear form wider ones. None is known to be the most accurate.", "The integral of the spin density's size, whatever its direction, is 1.01 μB per formula unit with the coupling and 1.05 without it."]}}